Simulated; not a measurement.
{"formula": "Cu6CoGeS8", "space_group": "F-43m", "property": "relaxed structure and formation energy", "method": {"name": "r²SCAN", "program": "dft", "known_error": "On magnetic metals in our tests, it missed measured formation enthalpies by 0.08 eV per atom and volumes by 2% on average. Its competing phases and elements may have used any of our builds. Put on one zero, their energies agreed within 0.13 meV per atom in nine of ten, but about one magnetic run in fifty ended in another state."}, "notes": ["A learned potential took the relaxation's first steps, and DFT finished it. No distortion of lower symmetry was looked for, except any that an order of spins or orbitals brings, so the crystal may be unstable against one.", "The hull is built from a list of measured and predicted phases of these elements, in the same method. Most of those were relaxed by a learned potential and then loosely by DFT, which in a few left the potential's cell as it was.", "In our tests the cohesive energies of 22 transition metals missed by 0.4 eV per atom on average, and a compound carries its elements' errors in proportion.", "The states at the Fermi level are averaged over about 0.1 eV.", "A label such as S1 counts that element's sites, in the structure's order.", "Our list of phases has no other structure of this formula, so none was compared.", "Without a U, r²SCAN can turn an insulating sulfide or selenide with moments into a metal, as r²SCAN did GaV₄S₈ in our tests, though most such metals had no gap in HSE06 either.", "r²SCAN can give a metal moments that are too large, or that the real one lacks, and can choose the wrong order."], "structure": {"cell": {"a": 10.399}, "sites": [["Cu", "24f", 0.244, 0, 0], ["Co", "4c", 0.25, 0.25, 0.25], ["Ge", "4d", 0.75, 0.75, 0.75], ["S", "16e", 0.1286, 0.1286, 0.1286], ["S", "16e", 0.6251, 0.6251, 0.6251]], "relaxed_in": "r²SCAN", "before_relaxation": {"source": "a calculated one, made by putting other elements into a structure from the Materials Project or the Crystallography Open Database and relaxing it with the learned potential PET-OMat", "space_group": "F-43m", "cell": {"a": 10.456}, "sites": [["Cu", "24f", 0.243, 0, 0], ["Co", "4c", 0.25, 0.25, 0.25], ["Ge", "4d", 0.75, 0.75, 0.75], ["S", "16e", 0.1302, 0.1302, 0.1302], ["S", "16e", 0.6246, 0.6246, 0.6246]]}}, "values": {"formation_energy_eV_per_atom": -0.384, "energy_above_hull_meV_per_atom": 22, "cohesive_energy_eV_per_atom": 3.86, "band_gap_eV": 0.0, "states_at_fermi_level_per_eV_per_atom": 0.59, "unenhanced_sommerfeld_coefficient_mJ_per_K2_per_mol_of_atoms": 1.39, "density_g_per_cm3": 4.54, "volume_Å3_per_atom": 17.57, "magnetic_order": "ferromagnetic", "kind_of_order_is_decided_in_this_method": true, "net_moment_μB_per_formula_unit": 1.78, "dimensions_of_bonding": 3, "is_polar": false, "nearest_neighbours_Å": {"Co–S": 2.19, "Cu–S": 2.24, "Ge–S": 2.25}, "neighbours": {"Cu": "4 S (2 at 2.24 and 2 at 2.29 Å) [CuS₄ tetrahedron, angles 107 to 115°]", "Co": "4 S at 2.19 Å [CoS₄ tetrahedron]", "Ge": "4 S at 2.25 Å [GeS₄ tetrahedron]", "S1": "1 Co at 2.19 Å and 3 Cu at 2.24 Å", "S2": "1 Ge at 2.25 Å and 3 Cu at 2.29 Å"}, "shortest_distances_of_other_pairs_Å": {"Cu–Cu": 3.59, "Cu–Co": 3.68, "Cu–Ge": 3.68}, "lowest_mixture_of_other_formulas": [{"formula": "Cu14Ge3S16", "space_group": "P-43n", "share_of_atoms": 0.688, "formation_energy_eV_per_atom": -0.389, "structure_is_by_analogy": true}, {"formula": "CuCo2S4", "space_group": "Fd-3m", "share_of_atoms": 0.219, "formation_energy_eV_per_atom": -0.516, "structure_is_from": "the Materials Project"}, {"formula": "Cu3S2", "space_group": "P-42_1m", "share_of_atoms": 0.052, "formation_energy_eV_per_atom": -0.267, "structure_is_by_analogy": true}, {"formula": "CuS", "space_group": "R-3m", "share_of_atoms": 0.042, "formation_energy_eV_per_atom": -0.293, "structure_is_from": "our own calculations"}], "energy_above_that_mixture_meV_per_atom": 22}, "notes_on_the_results": {"notes": ["Through its 4 S, Cu shares corners with 8 Cu (Cu–S–Cu 106 to 111°), 2 Co and 2 Ge. Through its 4 S, Co shares corners with 12 Cu. Through its 4 S, Ge shares corners with 12 Cu.", "The formation energy is relative to fcc Cu, ferromagnetic fcc Co (lower in r²SCAN than its usual form), diamond Ge and orthorhombic S₈.", "The CuS in the mixture lies 8 meV per atom below a measured form, which is in space group P6_3/mmc (COD 9009723)."]}, "run_times": {"relaxation_and_ground_state": ["The learned potential PET-OMat, first guess at the structure, which DFT may not use (16 atoms): 6 s on 4 vCPUs (Intel Xeon).", "r²SCAN single point, 8 runs (16 atoms): from 9 s (5×5×5 k-mesh, light settings) to 30 s (4×4×4 k-mesh, spin-polarised, light settings) on 4 vCPUs, summing to 2.6 min.", "r²SCAN single point, 3 runs (spin-polarised, light settings): from 10 s (16 atoms, 4×4×4 k-mesh) to 37 s (32 atoms, 64 k-points) on 16 vCPUs (AMD EPYC), summing to 77 s.", "r²SCAN relaxation, 2 runs (spin-polarised): 23 s (16 atoms, 5×5×5 k-mesh, 5 steps) and 54 s (32 atoms, 64 k-points, 4 steps) on 16 vCPUs (AMD EPYC).", "r²SCAN relaxation (16 atoms, 5×5×5 k-mesh, spin-polarised, 6 steps): 2.6 min on 4 vCPUs (Intel Xeon Platinum 8175M).", "r²SCAN single point, 3 runs (spin-polarised): from 47 s (64 atoms, 64 k-points, light settings) to 2.7 min (64 atoms, 256 k-points) on 16 vCPUs, summing to 5.1 min.", "r²SCAN single point, 3 runs (16 atoms, spin-polarised): from 64 s (9×9×9 k-mesh) to 2.7 min (1,024 k-points) on 4 vCPUs (Intel Xeon), summing to 4.9 min.", "r²SCAN relaxation, 2 runs (spin-polarised): 54 s (16 atoms, 9×9×9 k-mesh, 2 steps) and 2.3 min (64 atoms, 49 k-points, 4 steps) on 16 vCPUs (AMD EPYC).", "r²SCAN single point with band energies (16 atoms, 9×9×9 k-mesh, bands at 101 k-points, spin-polarised): 54 s on 16 vCPUs (AMD EPYC).", "r²SCAN single point with band energies, 2 runs (16 atoms, 9×9×9 k-mesh, spin-polarised): 1.9 min (bands at 18 k-points) and 9.2 min (bands at 30 k-points) on 4 vCPUs (AMD EPYC).", "Together these used 4.6 vCPU-hours."]}}